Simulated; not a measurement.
{"title": "Self-diffusion of Mo in Mo₃Al, by Mo vacancies", "series": ["Guests in Mo₃Al, on the Mo site"], "method": "Plane-wave PAW DFT in our DFT code, in a neutral periodic cell of the ideal crystal, of fixed size, at 0 K, with no zero-point energy or spin–orbit coupling. The learned potential PET-MAD-S 1.6 proposed starting structures, and gives none of the values. r²SCAN relaxed them with quicker settings: a 2×2×2 k-mesh, a smearing of 0.2 eV, coarser grids, larger cores for a host's late metals, and plane waves that fade out around 390 eV. r²SCAN's energies are single points at those structures, on a 5×5×5 mesh (interpolated from a coarser one) with that cutoff at 450 eV and a search for lower electronic and magnetic states, and are extrapolated from a smearing of 0.1 eV to none. PBEsol, RPBE and optB86b-vdW gave single points on the coarse mesh, with spin only where r²SCAN has moments and with those structures stretched to each one's own lattice, and take r²SCAN's correction for the mesh.", "search": "The potential found 16 forms and tried 86 paths between them. r²SCAN then made 18 relaxations, screened the saddles that could matter by single points, and made 11 climbing-image elastic bands, from bent starts. No saddle's vibrations were calculated. The search allows one vacancy, within 4.7 Å of the guest, and at most one host atom on a wrong site, so it leaves out clusters of vacancies. This is diffusion through the perfect lattice, while in a real film grain boundaries are often much faster.", "definitions": "The guest is one marked atom of the host's. The migration barrier is the highest saddle of the lowest path found on which the guest can travel without end, over the defect's lowest form. The activation energy also has the cost of making the vacancy. A removed host atom goes to a reservoir at either of two limits. Each is where the host meets that pure element (body-centred cubic Mo; face-centred cubic Al) or, if that comes first, where the other element's vacancies cost nothing. Each method has its own limits, which are named as in r²SCAN. These are outer bounds, which ignore antisites, the host's other compounds and any that the guest would form. A relaxation volume is by how much the defect would swell a free crystal, and directions are on the conventional cell's three axes.", "known_errors": "Against measurements, the main method's activation energies with equilibrium vacancies, taken at a pure element's chemical potential or midway between the two and not at these records' narrower limits, were 51% off on average (2.25 eV, and at worst 101% too high, for Mo in MoSi₂) for 10 cases in TiC, ZrC, NbC, NiAl, MoSi₂, TiSi₂, CoSi₂ and TiN, and 9 were too high. That misses our mark for the values. The other functionals erred alike. The cell's size and the search's limits explain a part. The rest, which wasn't tested, is probably that real samples are off stoichiometry, and diffuse by clusters of defects or along boundaries. So diffusion in a real film may be many decades faster. The barrier wasn't checked apart from the other terms. In tests, a final mesh 1.6 times as dense moved 9 barriers by 0.01 eV on average (0.4% of their size, and 0.03 eV at most), and 21 vacancies' formation energies by 0.03 eV on average (1.4% of their size, and 0.13 eV at most). Cells of twice the size moved 14 barriers by 0.09 eV on average (3.0% of their size, and 0.39 eV at most), and 12 vacancies' formation energies by 0.07 eV on average (2.3% of their size, and 0.29 eV at most). VASP in our DFT code's place moved 7 barriers by 0.01 eV on average (0.3% of their size, and 0.02 eV at most), and 4 vacancies' formation energies by 0.01 eV on average (0.3% of their size, and 0.02 eV at most). The search can miss a lower path or form. Of 53 routes that a test searched again, twice as hard and with other potentials, 4 ended with a saddle or a resting form over 0.1 eV lower, and 2 with one that much higher, by up to 23% of the barrier. ", "doubts": ["Some of these results are doubtful; see the notes after them."], "host": {"name": "Mo₃Al", "structure": "Cr₃Si type (A15)", "space_group": "Pm-3n (223)", "r²SCAN lattice constants, Å": [4.947, 4.947, 4.947], "r²SCAN bulk modulus, GPa": 235, "supercell": "128 sites, at least 13.99 Å from their images", "formation energy, eV per atom": {"r²SCAN": -0.26, "PBEsol": -0.24, "RPBE": -0.23, "optB86b-vdW": -0.23}, "r²SCAN mean Bader charges, e": {"Mo": -0.39, "Al": 1.18}, "r²SCAN chemical potentials, in eV from the pure elements'": {"Mo-rich": {"Mo": 0.0, "Al": -1.03}, "Al-rich": {"Mo": -0.34, "Al": 0.0}}}, "values": {"migration barrier, eV": {"r²SCAN": 3.52, "PBEsol": 3.49, "RPBE": 3.25, "optB86b-vdW": 3.35}, "vacancy's formation energy, eV": {"against pure Mo": {"r²SCAN": 3.36, "PBEsol": 3.35, "RPBE": 3.05, "optB86b-vdW": 3.2}, "Mo-rich": {"r²SCAN": 3.36, "PBEsol": 3.35, "RPBE": 3.05, "optB86b-vdW": 3.2}, "Al-rich": {"r²SCAN": 3.02, "PBEsol": 3.03, "RPBE": 2.74, "optB86b-vdW": 2.9}}, "activation energy with equilibrium vacancies, eV": {"Mo-rich": {"r²SCAN": 6.89, "PBEsol": 6.84, "RPBE": 6.3, "optB86b-vdW": 6.56}, "Al-rich": {"r²SCAN": 6.54, "PBEsol": 6.52, "RPBE": 6.0, "optB86b-vdW": 6.25}}, "directions": "That barrier is for travel in all three dimensions.", "agreement": "r²SCAN, PBEsol, RPBE and optB86b-vdW put the migration barrier from 3.25 to 3.52 eV, a spread of 8% of r²SCAN's value."}, "rates": {"about": "Each is log₁₀ of a rate in s⁻¹, as ν exp(−E/kT) with that functional's energy. ν is 4.3 THz, the frequency in a sine-shaped well of the limiting hop's r²SCAN height, length and mass. That leaves out the entropy and the number of equivalent hops, which can add two or more decades, and an error of 0.1 eV is 0.75 decades at 400 °C.", "one vacancy's passages over the highest saddle": {"100 °C": {"r²SCAN": -35.0, "PBEsol": -34.5, "RPBE": -31.3, "optB86b-vdW": -32.6}, "400 °C": {"r²SCAN": -13.8, "PBEsol": -13.5, "RPBE": -11.7, "optB86b-vdW": -12.5}, "800 °C": {"r²SCAN": -3.9, "PBEsol": -3.8, "RPBE": -2.6, "optB86b-vdW": -3.1}}}, "the lowest form, in r²SCAN": {"form": "The guest is on a site of Mo, 0.01 Å from its centre. Empty site: Mo (4.6 Å from the guest).", "guest's nearest atoms' distances, Å": {"Mo": [2.47, 2.48, 3.01, 3.01, 3.02, 3.03, 3.04, 3.04, 3.04, 3.04], "Al": [2.76, 2.77, 2.77, 2.78]}, "guest's Bader charge, e": -0.34, "guest's Bader volume, Å³": 17.2, "guest's moment, μB": 0.0, "relaxation volume, Å³": -4.1, "atoms around the guest (x y z from it, Å)": "Mo 2.47 0.00 0.01; Mo -2.47 -0.03 0.04; Al 1.24 2.47 0.01; Al 1.24 -2.47 0.01; Al -1.23 0.00 2.48; Al -1.28 0.05 -2.46; Mo -1.23 -2.45 -1.23; Mo 1.22 -1.23 -2.46; Mo 1.24 1.23 -2.46; Mo -1.25 2.47 1.24; Mo 1.24 1.23 2.48; Mo -1.24 -2.48 1.25; Mo 1.24 -1.24 2.48; Mo -1.21 2.50 -1.23"}, "the highest saddle, in r²SCAN": {"on a hop in which": "an atom of Mo moves 3.1 Å", "that atom's nearest atoms' distances, Å": {"Mo": [2.44, 2.45, 2.62], "Al": [2.49, 2.5]}, "guest's nearest atoms' distances, Å": {"Mo": [2.47, 2.47, 2.62, 2.93, 2.94, 2.99, 3.0, 3.02, 3.03], "Al": [2.7, 2.7, 2.96, 2.96]}, "guest's Bader charge, e": -0.5, "guest's Bader volume, Å³": 17.5, "guest's moment, μB": 0.0, "relaxation volume, Å³": -0.1, "atoms around the guest (x y z from it, Å)": "Mo -2.47 0.09 0.10; Mo 2.47 0.10 0.10; Mo 0.00 1.85 1.84; Al -1.25 0.10 -2.39; Al 1.25 -2.39 0.11; Mo 1.24 -1.16 -2.39; Mo -1.24 -2.40 -1.15; Al 1.37 2.62 -0.09; Al -1.36 -0.09 2.62; Mo -1.21 2.54 -1.02; Mo 1.22 -1.02 2.54; Mo 1.25 1.32 -2.42; Mo -1.24 -2.42 1.32"}, "path": {"about": "Energies here are r²SCAN's with the quicker settings, over form A, which is the lowest with the final ones. These hops can be repeated without end, and each round advances the guest by 2.47 Å along [1 0 0] on average.", "forms": {"A": {"energy, eV": 0.0, "form": "The guest is on a site of Mo, 0.01 Å from its centre. Empty site: Mo (4.6 Å from the guest)."}, "B": {"energy, eV": 0.0, "form": "The guest is on a site of Mo, 0.02 Å from its centre. Empty site: Mo (4.6 Å from the guest)."}, "C": {"energy, eV": 0.0, "form": "The guest is on a site of Mo, 0.04 Å from its centre. Empty site: Mo (3.1 Å from the guest)."}, "D": {"energy, eV": 0.0, "form": "The guest is on a site of Mo, 0.09 Å from its centre. Empty site: Mo (2.4 Å from the guest)."}}, "hops": [{"from": "A", "to": "B", "in which": "an atom of Mo moves 3.1 Å", "top, eV": 3.46}, {"from": "B", "to": "C", "in which": "an atom of Mo moves 3.1 Å", "top, eV": 3.46}, {"from": "C", "to": "C", "in which": "an atom of Mo moves 3.1 Å", "top, eV": 3.46}, {"from": "C", "to": "D", "in which": "an atom of Mo moves 3.1 Å", "top, eV": 3.46}, {"from": "D", "to": "D", "in which": "the guest moves 2.3 Å", "top, eV": 1.49}, {"from": "D", "to": "C", "in which": "an atom of Mo moves 3.1 Å", "top, eV": 3.46}, {"from": "C", "to": "B", "in which": "an atom of Mo moves 3.1 Å", "top, eV": 3.46}, {"from": "B", "to": "A", "in which": "an atom of Mo moves 3.1 Å", "top, eV": 3.46}]}, "notes_on_the_results": {"doubts": ["A host atom's hop limits the path, and atoms can take wrong sites well under its top. Cycles with two host atoms on wrong sites weren't tried, so the barrier is an upper bound."]}, "run_times": ["r²SCAN relaxation of the perfect supercell, in our DFT code (128 atoms): 73 s on 16 vCPUs (AMD EPYC).", "r²SCAN single points at the full cutoff, on the fine mesh with a search for lower electronic states, and on the coarse mesh, in our DFT code, 9 runs (127 to 128 atoms): 38 to 50 s each on one H100.", "single points in PBEsol, RPBE, optB86b-vdW, in our DFT code, 3 runs (127 to 128 atoms): 11 to 46 s each on one H100.", "relaxations of a reference crystal or molecule in each functional, in our DFT code, 6 runs (1 to 8 atoms): 5 to 21 s each on 8 vCPUs (AMD EPYC).", "a search for forms and paths with the learned potential PET-MAD-S 1.6, which only proposes structures (127 atoms): 988 s on 8 vCPUs (AMD EPYC).", "a stretch of the search for the lowest path, which is many r²SCAN relaxations and elastic bands, in our DFT code (127 atoms): 347 s on one H100.", "a search for single sites' forms with the learned potential PET-MAD-S 1.6, which only proposes structures (127 atoms): 300 s on 4 vCPUs (AMD EPYC).", "r²SCAN relaxations of one site, in our DFT code (127 atoms): 239 s on 8 vCPUs (AMD EPYC)."]}